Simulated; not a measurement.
{"formula": "Fe10OF19", "space_group": "Amm2", "property": "effective masses", "method": {"name": "r²SCAN+U without spin–orbit coupling or phonons, as the bare bands' conductivity masses, averaged over each edge's carriers at 300 K", "program": "The DFT code and BoltzTraP2 26.3.1"}, "notes": ["A carrier's mass is the harmonic mean over directions.", "The distance to the next band is the least at one k-point, among the states within 0.1 eV of the edge.", "A density-of-states mass is that of one band with both spins which would hold as many carriers.", "The moments are held in their order, which a real crystal may have lost at 300 K. Another order, even of nearly the same energy, can halve or double a heavy mass.", "Values are capped at 50 mₑ. A heavier mass is only rough, and the interpolation's noise can make it far too light.", "The calculated cell is nearly 5 copies of a smaller one. That folds the bands, so the next band can be the same one, brought from another wavevector.", "These masses can depend strongly on the U, and with the same U two codes differed by a quarter in one of our tests. Real carriers in such a crystal may hop as small polarons, which are left out.", "The remaining notes are on the crystal's structure and ground state.", "In our tests on five chlorides and bromides, the gap in r²SCAN with a U was up to 1.5 eV too narrow. We have tested no fluoride, whose gap may be several eV too narrow.", "r²SCAN+U can choose the wrong magnetic order, or give one to a crystal that really has none."], "caution": "Some of these results are doubtful; see the notes after them.", "values": {"electron_mass_mₑ": 31, "electron_masses_by_direction_mₑ": {"along a": 11, "along c": "over 50", "along b": "over 50"}, "electron_density_of_states_mass_mₑ": 13, "effective_density_of_conduction_states_at_300_K_per_cm3": 1.2e+21, "distance_to_the_next_conduction_band_of_its_spin_eV": 0.01, "distance_to_the_conduction_bottom_of_the_other_spin_eV": 2.0, "hole_mass_mₑ": 27, "hole_masses_by_direction_mₑ": {"along a": 9.0, "along c": "over 50", "along b": "over 50"}, "hole_density_of_states_mass_mₑ": 8.5, "effective_density_of_valence_states_at_300_K_per_cm3": 6.2e+20, "distance_to_the_next_valence_band_of_its_spin_eV": 0.17, "distance_to_the_valence_top_of_the_other_spin_eV": 0.18}, "structure": {"cell": {"a": 3.255, "b": 33.456, "c": 6.652}, "sites": [["Fe", "2a", 0, 0, 0], ["Fe", "2b", 0.5, 0, 0.4568], ["Fe", "4d", 0, 0.0994, 0.494], ["Fe", "4d", 0, 0.2, 0.9953], ["Fe", "4e", 0.5, 0.0999, 0.9928], ["Fe", "4e", 0.5, 0.1997, 0.4949], ["O", "2a", 0, 0, 0.2974], ["F", "2a", 0, 0, 0.6838], ["F", "4d", 0, 0.099, 0.1956], ["F", "4d", 0, 0.1013, 0.7918], ["F", "4d", 0, 0.2001, 0.2946], ["F", "4d", 0, 0.1995, 0.696], ["F", "4e", 0.5, 0.0406, 0.9813], ["F", "4e", 0.5, 0.0585, 0.5014], ["F", "4e", 0.5, 0.1397, 0.4908], ["F", "4e", 0.5, 0.1597, 0.998], ["F", "4e", 0.5, 0.2405, 0.9952]], "relaxed_in": "r²SCAN+U (U = 2.5 eV on Fe)", "starting_structure": "a calculated one from the Materials Project"}, "ground_state": {"method": "r²SCAN+U", "program": "dft", "energy_above_hull_meV_per_atom": 11, "magnetic_order": "ferrimagnetic"}, "notes_on_the_results": {"notes": ["Electrons: 10.7 mₑ along a, 370 along c and over 100000 along b, with a harmonic mean of 31.2. Their density-of-states mass, that of one band with both spins which would hold as many carriers as all their valleys do, is 13.3 mₑ. At the edge's own wavevector, the next band of its spin lies 0.01 eV higher. Among the states within 0.1 eV of the edge, that vertical distance is no smaller. The other spin's edge lies about 2.00 eV higher.", "Holes: 8.98 mₑ along a, over 26000 along c and over 26000 along b, with a harmonic mean of 26.9. Their density-of-states mass, that of one band with both spins which would hold as many carriers as all their valleys do, is 8.48 mₑ. At the edge's own wavevector, the next band of its spin lies 0.19 eV lower. Among the states within 0.1 eV of the edge, that vertical distance falls to about 0.17 eV. The other spin's edge lies about 0.18 eV lower."], "on_the_method": {"known_error": "We have no test on magnets or on bands as narrow as its electrons' and holes', whose masses depend strongly on the functional and the U, and whose real carriers often hop as small polarons."}}, "run_times": {"this_property": ["r²SCAN+U single point with band energies, 5 runs (30 atoms, 120 k-points, spin-polarised): from 37 s (bands at 1 k-point) to 5.0 min (bands at 320 k-points) on 16 vCPUs (AMD EPYC), summing to 13 min.", "BoltzTraP2, band interpolation and Boltzmann transport (30 atoms, 12 bands, 78 irreducible k-points): 5 s on 4 vCPUs (AMD EPYC).", "Together these used 3.4 vCPU-hours."]}}